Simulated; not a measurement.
{"material": "amorphous Si₆₁Ti₁₈P₁₄Zr₇ oxide", "nominal_atomic_percent": {"O": 67.43, "P": 4.56, "Si": 19.87, "Ti": 5.86, "Zr": 2.28}, "how_its_cells_were_made": "The learned potential PET-MAD-S 1.6 cooled 6 melts of about 99 atoms (starting temperature 3600 to 4200 K) at 79 to 92 K/ps, with its pressure corrected to DFT's, to 45% of their starting temperature, and then to 300 K in a few ps. VASP, in r²SCAN+rVV10 without spin, then relaxed each glass's atoms and volume at 0 K. Springs kept the hot anions from pairing. So fast a quench leaves more disorder than a real glass has, and the composition may really crystallise or unmix.", "cells": 6, "density": {"method": "The volume that VASP's r²SCAN+rVV10 gave after the learned potential's quench.", "known_error": "It was 4% from the measured density (root mean square) in 45 oxide glasses and dense films.", "g_per_cm3": 2.64}, "thermal_conductivity": {"method": "Calculated by the harmonic theory of Allen and Feldman, in r²SCAN+rVV10 without spin, by our plane-wave PAW DFT code. That relaxed each cell's atoms again at its volume, to 0.003 eV/Å, and found its force constants by perturbation theory, at 500 eV and Γ. They were interpolated to 4×4×4 wavevectors, with the long-ranged forces of the Born charges. A mode's diffusivity sums its couplings to the others by the heat flux, and we gave that sum's delta function a Gaussian's standard deviation of 1.4 to 1.5 meV, which is four spacings of the lower half of the modes. The modes have Bose–Einstein statistics, and the structure is frozen at every temperature. Anharmonicity, the long free paths of sound waves, any electrons' heat and a film's interfaces are left out.", "known_error": "It usually reads low, and it failed its check on films. For about 55 bulk oxide glasses at room temperature, it gave a median 0.8 of the measured value, and 0.65 to 1.1 for eight in ten. About a quarter of those were measured as diffusivities, which we multiplied by our own heat capacities. For 19 oxide and nitride films the median was 0.8 too, but that range was 0.5 to 1.6, and it predicted the changes between one laboratory's films no better than assuming none. In–Zn and In–Ga–Zn oxides read 0.45 to 0.75, and no oxide of Hf or Zr could be checked. Other temperatures are nearly unchecked, and the cold values can be much lower still, as Si₃N₄'s was at 100 K.", "numerical_tests": "In tests on three to fourteen oxide cells each, other k-points, a higher cutoff or HSE06 moved the value at 300 K by under 2%. Twice the atoms moved Al₂O₃'s by 2%, and SiO₂'s by −1 ± 8%. VASP's force constants, with our own sum, agreed within 3% in two cells.", "cautions": ["Some of these results are doubtful; see the notes after them."], "at_300_k_w_per_m_k": 0.802, "its_standard_error_over_the_cells": 0.03, "by_cell_at_300_k_w_per_m_k": {"1": 0.738, "2": 0.829, "3": 0.814, "4": 0.72, "5": 0.809, "6": 0.901}, "thermal_diffusivity_at_300_k_mm2_per_s": 0.444, "by_temperature_w_per_m_k": {"100 K": 0.429, "150 K": 0.576, "200 K": 0.676, "250 K": 0.748, "300 K": 0.802, "400 K": 0.877, "500 K": 0.926, "600 K": 0.958}, "notes_on_the_results": {"cautions": ["In cells 1 and 6, some interpolated modes away from Γ are imaginary, and are left out."]}}, "minimum_thermal_conductivity": {"method": "Cahill and Pohl's formula, for comparison, with the speeds of sound from Voigt's averages of VASP's r²SCAN+rVV10 elastic constants. For those a learned potential proposed how the ions follow a strain.", "known_error": "For about 75 oxides and nitrides, the value at 300 K was a median 1.0 times the measured one, and 0.7 to 1.6 for eight in ten. Such cells' Young's moduli average about a fifth under the measured ones, so the speeds are probably a tenth low.", "longitudinal_and_transverse_speeds_km_per_s": [5.15, 3.12], "at_300_k_w_per_m_k": 0.96, "at_high_temperature_w_per_m_k": 1.1}, "thermodynamics": {"method": "Our harmonic sums over the same r²SCAN+rVV10 modes of our DFT code, at constant volume.", "known_error": "They weren't checked against measurements. They leave out anharmonicity, expansion, the glass transition and the configurational entropy.", "heat_capacity_j_per_g_k": {"100 K": 0.255, "150 K": 0.394, "200 K": 0.509, "250 K": 0.604, "300 K": 0.683, "400 K": 0.8, "500 K": 0.879, "600 K": 0.933}, "vibrational_entropy_at_300_k_j_per_k_and_mole_of_atoms": 15.3, "zero_point_energy_mev_per_atom": 97.5}, "vibrations": {"method": "Our sums over the same harmonic r²SCAN+rVV10 modes and Allen–Feldman diffusivities of our DFT code, with the cells pooled. A participation ratio is 1 where all atoms share a mode's energy equally.", "known_error": "They weren't checked against measurements. In four cells of various glasses, VASP's wavenumbers agreed within about 5 cm⁻¹ (root mean square). So small a cell describes the lowest band poorly, and overstates a localised mode's participation ratio.", "columns": ["per cent of the modes", "their mean diffusivity in mm²/s", "per cent of the conductivity at 300 K", "their mean participation ratio at Γ", "per cent of the infrared intensity at Γ, by the Born charges of every cell"], "by_wavenumber_per_cm": {"0 to 100": [6.9, 0.861, 21.3, 0.45, 0.1], "100 to 200": [12.6, 0.671, 29.3, 0.48, 0.5], "200 to 300": [13.0, 0.471, 19.7, 0.45, 2.3], "300 to 400": [13.3, 0.333, 12.8, 0.44, 5.8], "400 to 500": [10.9, 0.261, 7.2, 0.4, 10.5], "500 to 600": [7.4, 0.23, 3.6, 0.32, 4.9], "600 to 700": [5.6, 0.197, 1.9, 0.27, 4.8], "700 to 800": [5.8, 0.185, 1.5, 0.24, 6.4], "800 to 900": [4.5, 0.104, 0.5, 0.15, 8.9], "900 to 1000": [5.2, 0.152, 0.6, 0.14, 20.8], "1000 to 1100": [7.0, 0.217, 0.9, 0.2, 22.3], "1100 to 1200": [5.7, 0.264, 0.7, 0.18, 9.8], "1200 to 1300": [1.7, 0.206, 0.1, 0.09, 2.3], "1300 to 1400": [0.3, 0.021, 0.0, 0.02, 0.5]}}, "dielectric_response": {"method": "Perturbation theory in r²SCAN+rVV10 by our DFT code, on a shifted 2×2×2 mesh, with the ions' part from the harmonic modes at Γ. One soft mode can dominate that part in a cell, so these are medians over every cell.", "known_error": "These weren't themselves checked against measurements. In 356 oxide cells both constants were a median 2% above those of a method in VASP, whose static constant erred by about 25% against measured oxides. That one was 1.6 to 1.8 times too high for five of nine films with much La or Zr, and only 0.4 to 0.6 of the four highest measured constants, those of Nb₂O₅, SrTa₂O₆, LaLuO₃ and a bismuth borate.", "electronic_dielectric_constant": 2.63, "static_dielectric_constant": 5.89, "mean_born_charges_e": {"O": -1.79, "P": 3.64, "Si": 3.51, "Ti": 4.12, "Zr": 4.37}}, "run_times": ["r²SCAN+rVV10 relaxation, perturbation theory with a field and Allen–Feldman sums in our DFT code, 6 runs (98 to 102 atoms): 415 to 599 s each on 16 vCPUs (AMD EPYC)."]}